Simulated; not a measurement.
{"formula": "La5CuAg4", "space_group": "P4/mmm", "property": "electric field gradients and quadrupole couplings", "method": {"name": "r²SCAN", "program": "dft", "known_error": "In our tests on 74 crystals, 83 quadrupole couplings of various elements lay typically 10% from the measured ones, and within 25% four times in five, though small ones can be far off."}, "notes": ["The gradients are for atoms at rest. Vzz is the tensor's principal value of largest size. A coupling is the size of eQVzz/h, for the isotope's tabulated quadrupole moment Q (Stone, IAEA, INDC(NDS)-0833, 2021). A site's number counts its element's sites in the structure's order."], "structure": {"cell": {"a": 3.781, "c": 18.917}, "sites": [["La", "1a", 0, 0, 0], ["La", "2g", 0, 0, 0.2037], ["La", "2g", 0, 0, 0.4092], ["Cu", "1d", 0.5, 0.5, 0.5], ["Ag", "2h", 0.5, 0.5, 0.1016], ["Ag", "2h", 0.5, 0.5, 0.3052]], "relaxed_in": "r²SCAN", "starting_structure": "a calculated one from the Alexandria database"}, "values": {"sites": {"La1": {"Vzz_1e21_V_per_m2": -1.03, "asymmetry": 0.0, "isotope": "139La", "quadrupole_coupling_size_MHz": 5.11, "highest_NQR_line_MHz": 1.1}, "La2": {"Vzz_1e21_V_per_m2": -2.01, "asymmetry": 0.0, "isotope": "139La", "quadrupole_coupling_size_MHz": 10.0, "highest_NQR_line_MHz": 2.14}, "La3": {"Vzz_1e21_V_per_m2": 4.17, "asymmetry": 0.0, "isotope": "139La", "quadrupole_coupling_size_MHz": 20.8, "highest_NQR_line_MHz": 4.45}, "Cu": {"Vzz_1e21_V_per_m2": 0.38, "asymmetry": 0.0, "Vzz_axis": "along c", "isotope": "63Cu", "quadrupole_coupling_size_MHz": 2.0, "highest_NQR_line_MHz": 1.0}, "Ag1": {"Vzz_1e21_V_per_m2": null}, "Ag2": {"Vzz_1e21_V_per_m2": -0.62, "asymmetry": 0.0}}}, "ground_state": {"method": "r²SCAN", "program": "dft", "energy_above_hull_meV_per_atom": 19, "magnetic_order": "none"}, "notes_on_the_results": {"notes": ["In 10²¹ V/m², Vzz comes out as +0.08 (asymmetry 0.00) at Ag1. That isn't given as a value, since it changes much with the k-points.", "By Löwdin's projections, Cu's d orbitals hold 9.69 electrons, and dxy + dx²−y² − (dxz + dyz)/2 − dz² is −0.01, with z along the axis of Vzz. These counts move charge from anions to cations, so they compare only between sites with like neighbours, and to about 0.03 electron. A positive imbalance makes Vzz more positive, but uneven p orbitals, which aren't counted, often outweigh it.", "At La1, La2, La3 and Ag2, a coarser mesh of k-points may change the gradient by up to a quarter, or by 0.04 × 10²¹ V/m² where it is small."]}, "run_times": {"this_property": ["r²SCAN single point with electric field gradients, 2 runs (10 atoms): 15 s (676 k-points) and 24 s (1,350 k-points) on 16 vCPUs (AMD EPYC).", "r²SCAN single point (10 atoms, 507 k-points): 46 s on 4 vCPUs (AMD EPYC).", "Together these used 13 vCPU-minutes."]}}